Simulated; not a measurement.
{"formula": "Cs3SiF7", "space_group": "P4/mbm", "property": "spin–orbit splittings at the band edges", "method": {"name": "r²SCAN with spin–orbit coupling", "program": "dft", "known_error": "In our tests on 11 semiconductors with no atom heavier than tellurium, r²SCAN's split-off energies were typically 5% under the measured ones (in Carrier and Wei, arXiv:cond-mat/0403409), while its gaps are usually too narrow, and its spin splittings have had only one test against measurement (Sakano et al., arXiv:1205.3005)."}, "notes": ["The bands, and so the gap, were made self-consistent with spin–orbit coupling, with no atom moved.", "The crystal has an inversion, which with time reversal keeps every level twofold, so no band's spins are split.", "The remaining notes are on the crystal's structure and ground state.", "The gap of a halide in r²SCAN is typically 25 to 35% too narrow, by our tests."], "structure": {"cell": {"a": 8.256, "c": 6.175}, "sites": [["Cs", "2a", 0, 0, 0], ["Cs", "4h", 0.1935, 0.6935, 0.5], ["Si", "2d", 0, 0.5, 0], ["F", "2b", 0, 0, 0.5], ["F", "4g", 0.1452, 0.6452, 0], ["F", "8k", 0.3973, 0.8973, 0.1953]], "relaxed_in": "r²SCAN", "starting_structure": "a measured one from the Crystallography Open Database"}, "values": {"r²SCAN_gap_without_the_coupling_eV": 6.76, "r²SCAN_gap_with_the_coupling_eV": 6.75, "valence_top_at": "Γ", "conduction_bottom_at": "Γ", "valence_spin_splitting_meV": 0, "valence_spin_splitting_coefficient_α_eV_Å": 0, "conduction_spin_splitting_meV": 0, "conduction_spin_splitting_coefficient_α_eV_Å": 0}, "ground_state": {"method": "r²SCAN", "program": "dft", "energy_above_hull_meV_per_atom": 0, "magnetic_order": "none"}, "notes_on_the_results": {"notes": ["Without the coupling, neither edge is a threefold level that lies clear of the other bands, so no split-off energy is given."]}, "run_times": {"this_property": ["r²SCAN+SOC single point with band energies (22 atoms, 24 k-points, with a search for the band edges over many further k-points): 18 s on 16 vCPUs (AMD EPYC)."]}}